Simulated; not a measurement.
{"material": "amorphous SiO₂/largely crystalline HfO₂ with an oxide layer of 50% Ac and 50% Ce, at 3.6×10¹⁴ cations/cm²", "family": "thinner and thicker dipole layers between amorphous silica and largely crystalline hafnia", "design": {"dopant": "Ce", "codopant": "Ac", "share": 50, "cations": 4}, "added_cations_1e14_per_cm2": {"Ac": 1.81, "Ce": 1.81}, "method": "Learned potentials made this structure. NEP89 quenched the two films, and PET-MAD relaxed them, and then, with every mass set to 25 u, melted the middle of the stack at 5000 K, held it at 3200 K for 4.5 ps, cooled it to 1400 K in 9 ps and then to 100 K, and relaxed it. r²SCAN at 500 eV (PAW, Γ point, dipole correction) then relaxed it for up to 12 steps, towards 0.12 eV/Å. Atoms tagged 0 stayed where the potentials put them, and those tagged 2 moved as one body. The undoped stacks' and crystalline oxides' values were calculated beforehand in the DFT code, with the same PAW files. A threshold shift is the vacuum step of a blank, which is the same stack with a layer of HfO₂, less this stack's. The blank's layer has as many cations as this one. What HSE06 adds to the blank is taken from a blank with eight. No cell was tested for whether bonds still join the silica to the hafnia.", "check_against_measurements": "At this dose the method failed its check. With La, Al and Y, mean shifts from the blank were 0.165 V off, where predicting no shift gives 0.166, though the three came out in the measured order. From the stack with no layer, which wasn't the check's zero, they were 0.05 V off. The measured values were interpolated or scaled from other doses, and the other elements and quantities are unchecked at this one. No measured shift was compared for Ac. No measured shift was compared for Ce.", "limits": "There is no silicon channel, gate metal or fixed charge, and the layer was put at the interface by hand. The potentials have no explicit long-range electrostatics. PET-MAD's energies favour large dipoles more than r²SCAN's do, so it probably exaggerates differences between layers. The slab's free faces can set its gap. The melt's height is fixed by an assumed volume for each oxide, which the added thickness mostly repeats.", "note": "This is one small glass. Its step scatters from glass to glass by 0.6 to 1.2 V, depending on the layer, so only the mean of many is a prediction. A state's shares are as the DFT code divides it among the atoms, and another division would give other shares.", "zero_of_the_shifts": "The blank only adds HfO₂ to HfO₂, which should shift nothing, yet its vacuum step lies 0.21 ± 0.05 V from that of the stack with no layer, for an unknown cause. So the zero of these shifts is unsure by about that much, and those from the blank were mostly more negative than the measured ones.", "threshold_shift_of_all_cells_V": {"mean": -0.385, "standard_error": 0.079, "cells": 124, "mean_from_the_stack_with_no_layer": -0.179}, "r2SCAN": {"vacuum_step_hafnia_less_silica_eV": 0.076, "slab_gap_eV": 1.032, "highest_filled_state_shares": {"O": 0.96, "Si": 0.0, "Hf": 0.04, "Ac": 0.0, "Ce": 0.0}, "lowest_empty_state_shares": {"O": 0.04, "Si": 0.0, "Hf": 0.0, "Ac": 0.0, "Ce": 0.95}, "threshold_shift_V": -1.945, "largest_force_left_eV_per_angstrom": 0.099, "dopants": {"Ac": {"effective_coordination_number": 4.92, "oxygen_bond_angstrom": 2.508, "share_of_its_oxygens_on_Si": 0.1, "share_of_its_oxygens_on_Hf": 0.9}, "Ce": {"effective_coordination_number": 4.55, "oxygen_bond_angstrom": 2.188, "share_of_its_oxygens_on_Si": 0.4, "share_of_its_oxygens_on_Hf": 0.7}}, "Si_O_Si_bridges": 44, "oxygens_on_one_Si": 8, "O_O_bonds": 0}, "structure_from_the_learned_potentials": {"cell_angstrom": [10.5, 10.5, 28.0], "elements": "O O O O Si O O Si Si Si O O Si O O O O Si Si O O O O O Si Si O Si O O O O O Si Si Si O Si Si Si Si O O O O O O Si O O O O O O O O O O Si Si Si O O Si O O Si O O O Si O O O Hf O O Hf O O O Hf O O Hf O Hf Hf O O O O Hf Hf Hf O O O Hf Hf O O O O O O O Hf Hf Hf Hf O O Hf Hf O O O O Hf O O Hf Hf O Hf O Hf O O O Hf O O O O O O Hf O O O O O O Ac Ac Ce O O O O Ce O O", "tags": "01001011111001110110111010011010100000000111001001101010000100000110111021211212122221222112111221122222221111111222111112112112121212122222121111111111111", "positions_angstrom": [[6.782, 2.084, 7.336], [9.832, 6.886, 10.083], [2.41, 1.189, 8.134], [6.141, 0.869, 5.097], [1.548, 6.213, 11.859], [6.708, 7.78, 6.365], [5.287, 8.237, 11.0], [10.454, 0.798, 11.383], [10.28, 5.382, 9.623], [6.698, 8.709, 11.693], [5.389, 6.156, 12.419], [4.824, 8.987, 5.217], [7.979, 6.825, 6.783], [4.968, 1.968, 11.813], [4.682, 6.071, 9.774], [1.135, 5.297, 10.544], [10.348, 5.186, 8.018], [2.503, 0.36, 9.572], [8.352, 7.406, 9.696], [9.706, 1.882, 7.739], [1.472, 1.022, 10.696], [9.393, 7.169, 19.213], [7.353, 6.199, 10.165], [5.014, 4.557, 7.533], [5.318, 0.652, 10.964], [10.426, 5.354, 6.403], [1.465, 5.712, 5.951], [7.824, 4.861, 10.969], [2.089, 9.343, 9.195], [2.702, 5.34, 8.229], [9.138, 4.326, 10.149], [10.083, 3.88, 5.846], [10.259, 2.01, 12.418], [9.359, 0.531, 8.573], [7.016, 2.098, 5.723], [4.957, 0.007, 5.825], [5.346, 5.989, 5.275], [6.513, 0.741, 8.193], [1.21, 9.049, 7.857], [5.143, 7.518, 5.885], [9.977, 2.309, 6.192], [7.851, 8.698, 10.509], [10.293, 9.881, 12.155], [7.534, 5.84, 17.748], [9.336, 6.486, 5.907], [7.905, 10.429, 8.212], [3.904, 0.183, 10.335], [2.366, 6.455, 7.102], [0.948, 1.643, 5.857], [6.262, 10.268, 11.933], [6.171, 1.142, 9.691], [7.331, 5.355, 6.972], [0.631, 7.444, 12.352], [8.602, 1.874, 5.383], [4.195, 3.527, 9.732], [1.222, 7.476, 7.647], [6.362, 3.542, 5.323], [3.753, 7.246, 6.748], [2.174, 0.802, 6.537], [4.576, 6.816, 11.198], [5.979, 4.816, 6.253], [10.334, 9.829, 8.132], [5.356, 10.391, 7.422], [4.13, 4.898, 8.85], [1.809, 9.721, 6.509], [3.007, 6.873, 11.628], [4.978, 3.448, 11.167], [3.577, 0.885, 5.717], [9.431, 0.848, 10.145], [6.543, 3.878, 11.065], [0.136, 8.707, 13.213], [8.545, 7.534, 8.103], [7.607, 5.642, 21.077], [9.534, 1.464, 19.208], [2.355, 6.762, 21.374], [1.065, 9.285, 14.407], [3.078, 3.755, 14.691], [9.357, 1.51, 21.375], [5.771, 1.546, 19.239], [7.605, 8.169, 20.885], [7.475, 2.878, 16.589], [4.105, 4.178, 22.474], [4.097, 2.921, 20.89], [5.855, 8.134, 22.837], [2.355, 1.513, 21.375], [5.499, 7.027, 19.161], [5.857, 6.76, 21.369], [4.104, 9.427, 22.472], [2.358, 5.328, 22.903], [3.744, 7.812, 17.219], [3.344, 10.202, 15.741], [0.602, 8.168, 20.887], [7.479, 7.633, 18.549], [2.498, 8.45, 15.683], [4.202, 2.53, 18.746], [5.858, 5.326, 22.897], [0.603, 2.919, 20.892], [7.207, 7.902, 12.971], [6.467, 4.57, 16.875], [5.856, 1.51, 21.373], [9.356, 2.883, 22.845], [2.353, 8.135, 22.843], [5.855, 0.074, 22.9], [2.356, 0.076, 22.901], [4.105, 0.396, 21.081], [7.605, 2.918, 20.889], [4.925, 4.364, 18.418], [0.712, 7.991, 18.757], [1.253, 5.029, 15.196], [2.674, 1.57, 15.647], [4.297, 8.754, 18.904], [2.376, 6.828, 19.239], [6.893, 5.134, 14.872], [0.605, 9.424, 22.472], [7.606, 9.423, 22.47], [9.356, 0.073, 22.902], [2.026, 5.026, 17.052], [2.436, 1.717, 19.263], [10.057, 9.621, 18.071], [8.202, 6.384, 13.991], [8.951, 0.502, 15.639], [7.606, 0.394, 21.083], [9.692, 9.226, 16.017], [3.602, 5.83, 17.883], [9.355, 8.132, 22.84], [0.8, 0.7, 18.638], [4.798, 5.596, 16.244], [7.607, 4.176, 22.47], [2.596, 1.274, 13.625], [9.354, 5.326, 22.899], [2.678, 6.673, 14.751], [0.606, 4.175, 22.476], [8.088, 8.398, 16.767], [5.854, 2.886, 22.841], [2.158, 9.514, 18.853], [0.606, 0.392, 21.082], [0.608, 5.64, 21.083], [2.354, 2.885, 22.847], [9.358, 6.759, 21.37], [4.097, 8.171, 20.887], [1.1, 1.159, 16.78], [4.105, 5.644, 21.082], [0.732, 3.091, 14.852], [4.144, 2.181, 16.818], [0.836, 7.89, 16.686], [7.656, 0.83, 17.936], [8.968, 2.727, 14.558], [2.012, 2.875, 12.7], [6.113, 9.388, 18.484], [9.42, 8.16, 14.188], [8.377, 5.156, 12.468], [9.762, 5.416, 14.948], [4.446, 5.323, 14.118], [3.93, 4.14, 12.178], [1.454, 5.103, 13.039]]}, "structure_after_r2SCAN": {"cell_angstrom": [10.5, 10.5, 28.0], "elements": "O O O O Si O O Si Si Si O O Si O O O O Si Si O O O O O Si Si O Si O O O O O Si Si Si O Si Si Si Si O O O O O O Si O O O O O O O O O O Si Si Si O O Si O O Si O O O Si O O O Hf O O Hf O O O Hf O O Hf O Hf Hf O O O O Hf Hf Hf O O O Hf Hf O O O O O O O Hf Hf Hf Hf O O Hf Hf O O O O Hf O O Hf Hf O Hf O Hf O O O Hf O O O O O O Hf O O O O O O Ac Ac Ce O O O O Ce O O", "tags": "01001011111001110110111010011010100000000111001001101010000100000110111021211212122221222112111221122222221111111222111112112112121212122222121111111111111", "positions_angstrom": [[6.782, 2.084, 7.336], [9.882, 6.959, 10.047], [2.41, 1.189, 8.134], [6.141, 0.869, 5.097], [1.559, 6.4, 11.823], [6.708, 7.78, 6.365], [5.367, 8.339, 10.792], [10.473, 0.903, 11.37], [10.299, 5.434, 9.624], [6.742, 8.782, 11.597], [5.249, 6.442, 12.392], [4.824, 8.987, 5.217], [7.979, 6.825, 6.783], [5.058, 2.039, 11.819], [4.683, 6.109, 9.733], [1.131, 5.36, 10.582], [10.348, 5.186, 8.018], [2.507, 0.376, 9.581], [8.392, 7.478, 9.697], [9.706, 1.882, 7.739], [1.485, 1.06, 10.676], [9.447, 7.666, 19.281], [7.396, 6.3, 10.22], [5.014, 4.557, 7.533], [5.325, 0.71, 10.97], [10.426, 5.354, 6.403], [1.465, 5.712, 5.951], [7.861, 4.951, 11.005], [2.109, 9.356, 9.181], [2.702, 5.34, 8.229], [9.147, 4.398, 10.156], [10.083, 3.88, 5.846], [10.342, 2.147, 12.38], [9.359, 0.531, 8.573], [7.016, 2.098, 5.723], [4.957, 0.007, 5.825], [5.346, 5.989, 5.275], [6.513, 0.741, 8.193], [1.21, 9.049, 7.857], [5.143, 7.518, 5.885], [9.977, 2.309, 6.192], [7.919, 8.816, 10.438], [10.27, 9.992, 12.135], [7.62, 6.327, 17.758], [9.336, 6.486, 5.907], [7.905, 10.429, 8.212], [3.9, 0.248, 10.363], [2.366, 6.455, 7.102], [0.948, 1.643, 5.857], [6.258, 10.307, 11.934], [6.167, 1.164, 9.678], [7.331, 5.355, 6.972], [0.538, 7.533, 12.385], [8.602, 1.874, 5.383], [4.183, 3.569, 9.788], [1.222, 7.476, 7.647], [6.362, 3.542, 5.323], [3.753, 7.246, 6.748], [2.174, 0.802, 6.537], [4.522, 6.997, 11.077], [5.979, 4.816, 6.253], [10.334, 9.829, 8.132], [5.356, 10.391, 7.422], [4.13, 4.898, 8.85], [1.809, 9.721, 6.509], [2.928, 7.153, 11.389], [5.02, 3.53, 11.21], [3.577, 0.885, 5.717], [9.44, 0.917, 10.13], [6.566, 3.986, 11.046], [0.159, 8.872, 13.234], [8.545, 7.534, 8.103], [7.667, 6.136, 21.147], [9.597, 1.904, 19.284], [2.415, 7.255, 21.443], [1.213, 9.47, 14.28], [3.21, 4.074, 14.812], [9.417, 2.003, 21.444], [5.823, 2.009, 19.314], [7.665, 8.662, 20.954], [7.547, 3.297, 16.612], [4.165, 4.671, 22.543], [4.157, 3.414, 20.96], [5.915, 8.627, 22.906], [2.415, 2.006, 21.445], [5.523, 7.434, 19.217], [5.917, 7.253, 21.438], [4.164, 9.92, 22.541], [2.418, 5.821, 22.973], [3.822, 8.211, 17.227], [3.291, 10.566, 15.799], [0.662, 8.661, 20.957], [7.49, 8.074, 18.669], [2.56, 8.772, 15.685], [4.262, 2.978, 18.816], [5.918, 5.819, 22.967], [0.663, 3.412, 20.962], [7.309, 7.967, 12.842], [6.579, 5.003, 16.935], [5.916, 2.004, 21.443], [9.416, 3.376, 22.915], [2.413, 8.628, 22.913], [5.915, 0.568, 22.97], [2.416, 0.57, 22.971], [4.165, 0.889, 21.151], [7.665, 3.411, 20.959], [5.039, 4.786, 18.436], [0.777, 8.456, 18.833], [1.427, 5.334, 15.224], [2.738, 1.972, 15.711], [4.282, 9.181, 18.961], [2.485, 7.318, 19.278], [6.995, 5.524, 14.902], [0.665, 9.917, 22.542], [7.666, 9.916, 22.54], [9.416, 0.566, 22.971], [2.153, 5.42, 17.09], [2.492, 2.199, 19.345], [10.184, 10.077, 18.1], [8.367, 6.582, 13.955], [9.072, 0.837, 15.67], [7.666, 0.887, 21.153], [9.711, 9.559, 16.113], [3.719, 6.268, 17.937], [9.415, 8.625, 22.909], [0.866, 1.185, 18.712], [4.908, 6.014, 16.272], [7.667, 4.67, 22.54], [2.759, 1.614, 13.649], [9.414, 5.819, 22.969], [2.782, 6.962, 14.75], [0.666, 4.668, 22.546], [8.081, 8.948, 16.944], [5.914, 3.379, 22.911], [2.234, 9.978, 18.931], [0.666, 0.885, 21.152], [0.668, 6.134, 21.153], [2.414, 3.378, 22.916], [9.418, 7.252, 21.44], [4.157, 8.664, 20.957], [1.17, 1.711, 16.87], [4.165, 6.138, 21.152], [0.914, 3.37, 14.759], [4.196, 2.513, 16.911], [0.911, 8.31, 16.729], [7.702, 1.224, 18.032], [9.069, 3.001, 14.642], [2.014, 3.101, 12.697], [6.106, 9.813, 18.615], [9.448, 8.433, 14.277], [8.41, 5.211, 12.506], [9.928, 5.668, 14.919], [4.556, 5.587, 14.178], [4.06, 4.246, 12.265], [1.664, 5.34, 13.036]]}, "run_times": ["melt and quench of 2 cells with the learned potential PET-MAD, 64 runs (155 atoms): 1,849 to 4,348 s each on 4 vCPUs (AMD EPYC, Intel Xeon).", "r²SCAN relaxation, 128 runs (155 atoms): 403 to 8,822 s each on 16 vCPUs (AMD EPYC, Intel Xeon).", "HSE06 single point, 4 runs (155 atoms): 722 to 1,228 s each on 16 vCPUs (AMD EPYC, Intel Xeon)."]}